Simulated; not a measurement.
{"formula": "KVS2", "space_group": "C2/c", "property": "effective masses", "method": {"name": "r²SCAN+rVV10 without spin–orbit coupling or phonons, as the bare bands' conductivity masses, averaged over each edge's carriers at 300 K", "program": "The DFT code and BoltzTraP2 26.3.1"}, "notes": ["A carrier's mass is the harmonic mean over directions.", "The distance to the next band is the least at one k-point, among the states within 0.1 eV of the edge.", "The masses are averaged over magnetic domains.", "The moments are held in their order, which a real crystal may have lost at 300 K. Another order, even of nearly the same energy, can halve or double a heavy mass.", "Values are capped at 50 mₑ. A heavier mass is only rough, and the interpolation's noise can make it far too light.", "The remaining notes are on the crystal's structure and ground state.", "Without a U, the gap in r²SCAN+rVV10 of a compound with moments on an open d shell can be several times too narrow.", "r²SCAN+rVV10 can choose the wrong magnetic order, or give one to a crystal that really has none."], "caution": "Some of these results are doubtful; see the notes after them.", "structure": {"cell": {"a": 12.747, "b": 5.666, "c": 12.885, "beta": 119.28}, "sites": [["K", "8f", 0.1845, 0.113, 0.1045], ["V", "4e", 0, 0.3647, 0.25], ["V", "4e", 0, 0.8798, 0.25], ["S", "8f", 0.036, 0.372, 0.6381], ["S", "8f", 0.1583, 0.1175, 0.3532]], "relaxed_in": "r²SCAN+rVV10", "starting_structure": "a calculated one, made by putting other elements into a structure from the Materials Project or the Crystallography Open Database and relaxing it with the learned potential PET-OMat"}, "values": {"electron_mass_mₑ": 7.2, "electron_masses_by_direction_mₑ": {"at 14° from a": 4.7, "along b": 7.0, "at 14° from the normal to the ab plane": 16}, "electron_density_of_states_mass_mₑ": 8.2, "effective_density_of_conduction_states_at_300_K_per_cm3": 5.9e+20, "distance_to_the_next_conduction_band_of_its_spin_eV": 0.0, "hole_mass_mₑ": 3.6, "hole_masses_by_direction_mₑ": {"along b": 1.3, "along a": 17, "normal to the ab plane": "over 50"}, "hole_density_of_states_mass_mₑ": 6.3, "effective_density_of_valence_states_at_300_K_per_cm3": 4e+20, "distance_to_the_next_valence_band_of_its_spin_eV": 0.01}, "ground_state": {"method": "r²SCAN+rVV10", "program": "dft", "energy_above_hull_meV_per_atom": 91, "magnetic_order": "antiferromagnetic"}, "notes_on_the_results": {"notes": ["Holes: 1.29 mₑ along b, 17.1 along a and 95 normal to the ab plane, with a harmonic mean of 3.56. Their density-of-states mass, with all bands and valleys, is 6.34 mₑ. At the edge's own wavevector, the next band of its spin lies 0.03 eV lower. Among the states within 0.1 eV of the edge, that vertical distance falls to about 0.01 eV.", "The gap of these bands, 0.64 eV, is well under HSE06's, 1.95, but HSE06 can overstate the gaps of such compounds, so either may be the nearer.", "The magnetic cell is twice as large as the crystal's primitive cell. That folds the bands, so the next band can be the same one, brought from another wavevector.", "The remaining notes are on the crystal's structure and ground state.", "The crystal's relaxation began in space group Fddd with 16 atoms in the primitive cell, and didn't keep that symmetry.", "Another structure of this formula, one built by analogy with a form of KCrS₂, in space group R-3m, lies 56 meV per atom below the crystal."], "on_the_method": {"known_error": "We have no test on magnets or on bands as narrow as its electrons' and holes', whose masses depend strongly on the functional, and whose real carriers often hop as small polarons."}}, "run_times": {"this_property": ["r²SCAN+rVV10 single point with band energies, 6 runs (32 atoms, 60 k-points, spin-polarised): from 65 s (bands at 1 k-point) to 9.8 min (bands at 320 k-points) on 16 vCPUs (Intel Xeon), summing to 25 min.", "BoltzTraP2, band interpolation and Boltzmann transport (32 atoms, 26 bands, 557 irreducible k-points): 7 s on 4 vCPUs (AMD EPYC).", "Together these used 6.8 vCPU-hours."]}}